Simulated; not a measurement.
{"fragment": "CHCCHCC", "formula": "C5H2", "covered_by": "Al*, 16 in the cell, or 15.6 a nm²", "face": "IrAl(110)", "about": "Part of a network of reactions for the thermal atomic layer deposition of IrAl on itself. The slab was cut from the crystal at rev-vdW-DF2's lattice (a = 3.006 Å), and is 6.5 Å thick, with its lowest 50% of atoms held and Al and Ir outermost. In rev-vdW-DF2 it had the lowest surface energy, by only 1 to 3%, of 8 endings of 5 low-index faces that aren't polar, each in its smallest cell, at chemical potentials midway between those of the film's equilibria with its two neighbouring solids. In rev-vdW-DF2's tests of this slab with Cl, CO and an adatom, a finer k-mesh than the energies' moved an energy of adsorption by up to 0.04 eV (2.2%), a wider cell (where the site was the same) by 0.02 eV (1.0%), and more held layers by 0.08 eV (4.1%), where the percentages are of those energies' mean size.", "method": "Plane-wave PAW DFT in our DFT code. rev-vdW-DF2 made the structures and vibrations, from starts that learned potentials proposed, and r²SCAN+rVV10, optB88-vdW and RPBE are single points on those structures. optB88-vdW is close kin to rev-vdW-DF2, so their agreement shows little. RPBE has no dispersion, so it binds large fragments too weakly, to the slab and to each other. A star marks what is adsorbed. Energies are electronic, with no zero-point energy unless they say so. PET-MAD ran with D3 dispersion. The slab is Al32Ir32, with its lowest 32 atoms held, in a cell of 1.02 nm² by 25 Å, with a dipole correction. Its k-mesh is 2×2 shifted for structures and 3×3 for energies, which are extrapolated from a Gaussian smearing of 0.2 eV. Each energy had a search for lower electronic states. rev-vdW-DF2's also tested for a magnet, and the other methods have spin only where it found one. In a bond or a structure the slab's atoms are marked (s) and the layer's (l), and z is from the slab's highest atom under the layer alone. Atoms count as bonded within 1.22 times the sum of their covalent radii plus 0.1 Å, and hollows of different stacking aren't told apart. Wavenumbers are with the slab held still, so by the reduced mass the stretch of a bond to one of its atoms is too low, by up to about half where that atom is much the lighter. The layer is held still too, so the stretch of a heavy atom's bond to one of its light atoms can be several times too low. The layer serves as the surface. Its atoms stay near their places in the lowest arrangement found in which all touch the slab, and none of the slab's moves by over about 1.8 Å. Each energy is taken against that layer alone. Whatever the equation names is added to the whole layer. Whether such a layer would form, or last at a process's temperature, isn't tested here.", "the_layer_alone_in_rev-vdW-DF2": {"copies_by_their_bonds": {"Al to 1 Al and 2 Ir": 8, "Al to 2 Al and 1 Ir": 8}, "contacts_of_bonding_length_between_copies": {"Al–Al": 48}}, "known_errors": ["Against 9 binding energies of H, O and small molecules on Ru, Rh and Ir, derived from measurements, the mean absolute error was 0.33 eV (29% of the mean size) in rev-vdW-DF2, 0.49 (43%) in r²SCAN+rVV10, 0.33 (29%) in optB88-vdW and 0.29 (25%) in RPBE. In rev-vdW-DF2, all of them were too strong. RPBE's error is mostly that of NH₃ and two alkanes, which it binds too weakly or not at all. In rev-vdW-DF2, 7 differences between them of over 0.2 eV (0.61 on average) were 25% off, and 100% had the right sign. So rev-vdW-DF2 missed our pass mark (0.2 eV and 25%, with differences under 50% off and 85% right in sign). Trends between faces are barely tested. No measured case had a halogen, a precursor or a large ligand, or was on Mo or a compound.", "That check is of clean faces. Among spectators only two values were checked, water's binding among O on Ru and CO's barrier to burning among O on Rh (with 0.44 of a layer, against the measured 0.5), and the mean absolute error was 0.18 eV (20% of the mean size) in rev-vdW-DF2, 0.33 (37%) in r²SCAN+rVV10, 0.18 (21%) in optB88-vdW and 0.27 (30%) in RPBE. These are too few for a pass.", "A lower arrangement may exist. A fragment that is no step's reactant has seldom had such a start.", "Of 161 random states and tops on covered faces, a search twice as long from another seed found one lower by over 0.1 eV for 29 (18%), by 1.12 eV at most, and only a higher one for 25. It found one for 1 of the 2 that had none.", "In 14 random cases with no spin in the narrower cells, VASP's r²SCAN+rVV10 gave the saddles' heights over their two ends within 0.008 eV of this program's on average (1.0% of their mean size), and 0.04 eV at worst."], "search": "The learned potential PET-MAD relaxed 112 starts, and then 96 changes to the lowest. Another learned potential relaxed the lowest again, with more starts. DFT relaxed 5 of the proposed structures.", "reaction": "5 CH4(g) → CHCCHCC* + 9 H2(g)", "its_energy_eV": {"covered": {"rev-vdW-DF2": 7.31, "r²SCAN+rVV10": 7.9, "optB88-vdW": 7.1, "RPBE": 8.93, "range": "1.83 eV, 23% of their mean size (0.80 eV without RPBE)", "signs": "agree"}, "clean": {"rev-vdW-DF2": 7.02, "r²SCAN+rVV10": 7.59, "optB88-vdW": 7.2, "RPBE": 8.54}}, "rise_from_the_clean_face_eV": {"rev-vdW-DF2": 0.28, "r²SCAN+rVV10": 0.32, "optB88-vdW": -0.1, "RPBE": 0.39, "range": "0.49 eV, 180% of their mean size (0.42 eV without RPBE)", "signs": "differ"}, "in_rev-vdW-DF2": {"bonded": "C to 4 Al; C to 1 Al; C to 3 Al (×2)", "bonded_on_the_clean_face": "C to 1 Al and 2 Ir; C to 1 Al and 1 Ir (×2); C to 2 Ir", "bonds_to_the_slab_Å": {"C1–Al(l)": [1.99, 2.07, 2.08, 2.3], "C2–Al(l)": [1.96], "C5–Al(l)": [1.96, 2.22, 2.35], "C6–Al(l)": [2.06, 2.1, 2.21]}, "own_bonds_Å": {"C1–C2": 1.44, "C2–C3": 1.42, "C3–H4": 1.1, "C3–C5": 1.42, "C5–C6": 1.48, "C6–H7": 1.1}, "bader_charge_e": "not given, as its basins were doubtful", "work_function_eV": {"the_layer_alone": 4.38, "with_it": 3.95}, "structure_Å": "C1 0.00 0.00 3.03; C2 0.15 -0.87 4.16; C3 1.35 -1.54 4.51; H4 1.41 -2.08 5.47; C5 2.35 -1.69 3.51; C6 3.60 -2.47 3.48; H7 4.01 -2.80 4.45; Al(l) 0.85 1.69 2.41; Al(l) -1.56 -1.61 3.55; Al(l) -1.62 0.81 2.01; Al(l) 1.48 -0.95 1.93; Al(l) 2.03 -3.60 2.43; Al(l) 4.22 -0.76 2.43; Al(l) 4.80 -3.53 2.18"}, "notes_on_the_results": {"doubts": ["CHCCHCC* moves an atom of the slab or the layer by 1.33 Å, so it doesn't simply lie on the face as that was cut."]}, "run_times": ["a search for a fragment's layers with the learned potential PET-MAD (84 atoms): 885 s on 16 vCPUs (AMD EPYC).", "anneals by molecular dynamics, and relaxations with a learned potential, and not DFT (80 atoms): 128 s on one shared H100.", "relaxations with a learned potential, and not DFT, 2 runs (80 to 87 atoms): 1 to 39 s each on one shared H100.", "rev-vdW-DF2 relaxation of a slab in our DFT code, 9 runs (80 to 87 atoms): 44 to 319 s each on 16 vCPUs (AMD EPYC, Intel Xeon).", "rev-vdW-DF2 single point on a slab in our DFT code, with a search for lower electronic states, 4 runs (80 to 87 atoms): 15 to 564 s each on 16 vCPUs (AMD EPYC, Intel Xeon).", "a search for a fragment's poses with the learned potential PET-MAD (87 atoms): 513 s on 16 vCPUs (Intel Xeon).", "r²SCAN+rVV10 single point on a slab in our DFT code, with a search for lower electronic states, 2 runs (80 to 87 atoms): 114 to 151 s each on 16 vCPUs (AMD EPYC).", "optB88-vdW single point on a slab in our DFT code, with a search for lower electronic states, 2 runs (80 to 87 atoms): 30 to 69 s each on 16 vCPUs (AMD EPYC, Intel Xeon).", "RPBE single point on a slab in our DFT code, with a search for lower electronic states, 2 runs (80 to 87 atoms): 28 to 81 s each on 16 vCPUs (AMD EPYC, Intel Xeon).", "rev-vdW-DF2 force constants of an adsorbate by finite differences in our DFT code, 2 runs (87 atoms): 332 to 391 s each on 16 vCPUs (Intel Xeon)."]}